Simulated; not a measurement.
{"formula": "LaPdPtAl", "space_group": "R3m", "property": "relaxed structure and formation energy", "method": {"name": "r²SCAN", "program": "our DFT code", "known_error": "On alloys and other crystals with few anions or none in our tests, it missed measured formation enthalpies by 0.05 eV per atom and volumes by 1.5% on average. Its competing phases and elements may have used any of our builds. Put on one zero, their energies agreed within 0.13 meV per atom in nine of ten, but about one magnetic run in fifty ended in another state."}, "notes": ["A learned potential took the relaxation's first steps, and DFT finished it. No distortion of lower symmetry was looked for, except any that an order of spins or orbitals brings, so the crystal may be unstable against one.", "The values with spin–orbit coupling rest on a further run, with no atom moved. All the others leave it out. In our tests on six compounds, our DFT code and VASP differed by 0.01 eV per atom on average in the coupling's effect on the formation energy.", "The hull is built from a list of measured and predicted phases of these elements, in the same method. Most of those were relaxed by a learned potential and then loosely by DFT, which in a few left the potential's cell as it was.", "In our tests the cohesive energies of 22 transition metals missed by 0.4 eV per atom on average, and a compound carries its elements' errors in proportion.", "The states at the Fermi level are averaged over about 0.1 eV.", "The formation energy is relative to double hcp La, fcc Pd (ferromagnetic in r²SCAN, unlike the real metal; the moments lower that metal by about 10 meV per Pd atom), fcc Pt and fcc Al.", "Our list of phases has no other structure of this formula, so none was compared."], "values": {"formation_energy_eV_per_atom": -1.069, "energy_above_hull_meV_per_atom": 31, "cohesive_energy_eV_per_atom": 5.39, "band_gap_eV": 0.0, "states_at_fermi_level_per_eV_per_atom": 0.55, "unenhanced_sommerfeld_coefficient_mJ_per_K2_per_mol_of_atoms": 1.3, "density_g_per_cm3": 9.3, "volume_Å3_per_atom": 20.87, "magnetic_order": "none", "formation_energy_with_spin_orbit_eV_per_atom": -1.057, "band_gap_with_spin_orbit_eV": 0.0, "states_at_fermi_level_with_spin_orbit_per_eV_per_atom": 0.51, "dimensions_of_bonding": 3, "is_polar": true, "nearest_neighbours_Å": {"Pt–Al": 2.57, "Pd–Al": 2.62, "La–Pt": 3.15}, "neighbours": {"La": "4 Pt (3 at 3.15 and 1 at 3.19 Å), 4 Pd (3 at 3.15 and 1 at 3.18 Å) and 6 Al (3 at 3.51 and 3 at 3.64 Å)", "Pd": "3 Al at 2.62 Å, 3 Pt at 2.82 Å and 4 La (3 at 3.15 and 1 at 3.18 Å)", "Pt": "3 Al at 2.57 Å, 3 Pd at 2.82 Å and 4 La (3 at 3.15 and 1 at 3.19 Å)", "Al": "3 Pt at 2.57 Å, 3 Pd at 2.62 Å and 6 La (3 at 3.51 and 3 at 3.64 Å) [distorted icosahedron]"}, "lowest_mixture_of_other_formulas": [{"formula": "LaPt", "space_group": "Cmcm", "share_of_atoms": 0.5, "formation_energy_eV_per_atom": -1.273, "structure_is_from": "the Materials Project"}, {"formula": "PdAl", "space_group": "P2_13", "share_of_atoms": 0.5, "formation_energy_eV_per_atom": -0.926, "structure_is_from": "the Materials Project"}], "energy_above_that_mixture_meV_per_atom": 31}, "structure": {"cell": {"a": 4.352, "c": 15.267}, "sites": [["La", "3a", 0, 0, 0], ["Pd", "3a", 0, 0, 0.2085], ["Pt", "3a", 0, 0, 0.7911], ["Al", "3a", 0, 0, 0.4941]], "relaxed_in": "r²SCAN", "before_relaxation": {"source": "a calculated one from the Alexandria database", "space_group": "R3m", "cell": {"a": 4.395, "c": 15.09}, "sites": [["La", "3a", 0, 0, 0], ["Pd", "3a", 0, 0, 0.2099], ["Pt", "3a", 0, 0, 0.7906], ["Al", "3a", 0, 0, 0.4937]]}}, "notes_on_the_results": {"notes": ["No lower state came from starting with parallel or opposed spins."]}, "run_times": {"relaxation_and_ground_state": ["The learned potential PET-MAD, first guess at the structure, which DFT may not use (4 atoms): 21 s on 4 vCPUs (AMD EPYC).", "Our DFT code, r²SCAN single point, 7 runs: from 6 s (4 atoms, 448 k-points, light settings) to 21 s (8 atoms, 256 k-points, spin-polarised, light settings) on 4 vCPUs (AMD EPYC), summing to 72 s.", "Our DFT code, r²SCAN single point, 2 runs (8 atoms, spin-polarised, light settings): 13 s (224 k-points) and 14 s (256 k-points) on 16 vCPUs (AMD EPYC).", "Our DFT code, r²SCAN relaxation (4 atoms, 675 k-points, 5 steps): 14 s on 4 vCPUs (AMD EPYC).", "Our DFT code, r²SCAN relaxation (4 atoms, 2,560 k-points, 5 steps): 17 s on 16 vCPUs (AMD EPYC).", "Our DFT code, r²SCAN single point with band energies (4 atoms, 675 k-points, bands at 264 k-points): 18 s on 4 vCPUs (AMD EPYC).", "Our DFT code, r²SCAN single point with density of states (4 atoms, 2,000 k-points): 22 s on 4 vCPUs (AMD EPYC).", "Our DFT code, r²SCAN+SOC single point with density of states (4 atoms, 2,000 k-points): 21 s on 16 vCPUs (AMD EPYC).", "Together these used 27 vCPU-minutes."]}}